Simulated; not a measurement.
{"material": "amorphous Ta₀.₆Ba₀.₄O₁.₉ on GaN", "family": "amorphous insulators on GaN and silicon carbide", "design": {"channel": "GaN", "host": "Ta", "guest": "Ba", "share": 0.4, "nitrogen": 0}, "what": "one periodic stack of amorphous Ta₀.₆Ba₀.₄O₁.₉ and GaN(0001), with two interfaces", "formula": "Ba13Ga120Ta20H18N120O72", "method": "Quenched from the melt with the learned potential PET-MAD, and partly relaxed in r²SCAN with the channel's inner planes held. The barriers use this stack's line-up, HSE06 edges for the channel, and dielectric-dependent PBE0 edges for the vibrating glass. The channel is two mirrored halves, whose backs are capped with hydrogen and face each other across a gap.", "check_against_measurements": {"summary": "Barriers for holes were compared with 18 photoemission values from three groups, mostly of simple oxides on GaN. A change of insulator within one group's values was 0.63 eV off, against 1.03 eV for predicting no change, but among the metal oxides alone it was hardly better than predicting no change. Barriers for electrons failed the same check (1.6 eV off, no better than no change), and oxynitrides, the interface's own dipole and the other properties are unchecked.", "properties": {"barrier for holes": {"bar": "missed, with an error in a change of 0.63 eV, where 0.5 was allowed and predicting no change gives 1.03", "least_change_taken_as_resolved": "0.65 eV"}}, "failed": {"barrier for electrons": "an error in a change of 1.63 eV, against a bar of 0.50 and 1.60 for predicting no change"}}, "known_limit": "Against 12 measured cases on GaN and SiC, ten of this method's conduction edges were within about 0.8 eV, as often high as low. MgO's was about 3 eV too low, and that of an oxide of Al and Ti 1.5 eV too high. So a change in the barrier for electrons between insulators was no better than predicting none.", "caveats": ["By our own rule, a cell is partly crystallised if its cations' strongest Bragg peak is over half a perfect crystal's. Glassy ones have 0.15 to 0.4 of it, and some lie between.", "The hybrid's gaps of these glasses can miss those of real films by about 2 eV either way. Silica's is 9.9 eV against a measured 8.9 (Afanas'ev and Stesmans, 2000), and MgO's barriers on GaN are 2.3 eV for holes and 0.1 for electrons, against a measured 1.2 and 2.8 (Supardan and colleagues, 2019)."], "against_photoemission": "This very pair wasn't compared. In the check's Ta₂O₅ on GaN, the insulator's conduction edge over the channel's valence edge is 0.78 eV above one group's measured value, and the barrier for holes is 0.44 eV above one group's measured value. This design may miss by another amount.", "quench_ps": 13.8, "partly_crystallised": false, "strongest_bragg_peak_of_the_cations": 0.267, "barriers_ev": {"electrons": 1.964, "holes": 1.298}, "r2scan_gap_at_one_k_point_ev": 2.245, "largest_force_left_ev_angstrom": 0.083, "structure_from_learned_potential": {"lattice_angstrom": [[9.567, 5.524, 0.0], [-9.567, 5.524, 0.0], [0.0, 0.0, 49.5]], "sites_fractional": [["Ga", 0.0037, 0.5015, 0.5656], ["Ga", 0.164, 0.8369, 0.566], ["Ga", 0.0056, 0.0215, 0.5665], ["Ga", 0.1523, 0.3091, 0.5667], ["Ga", 0.3301, 0.6641, 0.5656], ["Ga", 0.3383, 0.1708, 0.5667], ["Ga", 0.499, 0.4978, 0.5675], ["Ga", 0.6633, 0.8292, 0.5662], ["Ga", 0.5005, 0.9975, 0.5664], ["Ga", 0.6653, 0.332, 0.5673], ["Ga", 0.8312, 0.6711, 0.5675], ["Ga", 0.8284, 0.1664, 0.5674], ["N", 0.1666, 0.6712, 0.553], ["N", 0.3343, 0.0007, 0.5549], ["N", 0.1769, 0.1653, 0.5507], ["N", 0.3242, 0.49, 0.5563], ["N", 0.4977, 0.8299, 0.5531], ["N", 0.503, 0.3356, 0.5534], ["N", 0.6628, 0.6639, 0.5533], ["N", 0.8285, 0.9995, 0.5545], ["N", 0.6635, 0.1663, 0.5532], ["N", 0.8344, 0.5024, 0.5555], ["N", 0.9985, 0.8428, 0.5553], ["N", 0.9972, 0.331, 0.5539], ["Ga", 0.1669, 0.6676, 0.5139], ["Ga", 0.3337, 0.0007, 0.5147], ["Ga", 0.1682, 0.1665, 0.5128], ["Ga", 0.3322, 0.4979, 0.5152], ["Ga", 0.5001, 0.8333, 0.5141], ["Ga", 0.5003, 0.3335, 0.5144], ["Ga", 0.666, 0.666, 0.5143], ["Ga", 0.8325, 0.9999, 0.5146], ["Ga", 0.6664, 0.1668, 0.5143], ["Ga", 0.8329, 0.5001, 0.515], ["Ga", 0.9997, 0.835, 0.515], ["Ga", 0.9996, 0.3327, 0.5144], ["N", 0.0, 0.5, 0.5014], ["N", 0.1667, 0.8333, 0.5014], ["N", 0.0, 0.0, 0.5014], ["N", 0.1667, 0.3333, 0.5014], ["N", 0.3333, 0.6667, 0.5014], ["N", 0.3333, 0.1667, 0.5014], ["N", 0.5, 0.5, 0.5014], ["N", 0.6667, 0.8333, 0.5014], ["N", 0.5, 0.0, 0.5014], ["N", 0.6667, 0.3333, 0.5014], ["N", 0.8333, 0.6667, 0.5014], ["N", 0.8333, 0.1667, 0.5014], ["Ga", 0.0, 0.5, 0.4619], ["Ga", 0.1667, 0.8333, 0.4619], ["Ga", 0.0, 0.0, 0.4619], ["Ga", 0.1667, 0.3333, 0.4619], ["Ga", 0.3333, 0.6667, 0.4619], ["Ga", 0.3333, 0.1667, 0.4619], ["Ga", 0.5, 0.5, 0.4619], ["Ga", 0.6667, 0.8333, 0.4619], ["Ga", 0.5, 0.0, 0.4619], ["Ga", 0.6667, 0.3333, 0.4619], ["Ga", 0.8333, 0.6667, 0.4619], ["Ga", 0.8333, 0.1667, 0.4619], ["N", 0.1667, 0.6667, 0.449], ["N", 0.3333, 1.0, 0.449], ["N", 0.1667, 0.1667, 0.449], ["N", 0.3333, 0.5, 0.449], ["N", 0.5, 0.8333, 0.449], ["N", 0.5, 0.3333, 0.449], ["N", 0.6667, 0.6667, 0.449], ["N", 0.8333, 1.0, 0.449], ["N", 0.6667, 0.1667, 0.449], ["N", 0.8333, 0.5, 0.449], ["N", 0.0, 0.8333, 0.449], ["N", 1.0, 0.3333, 0.449], ["Ga", 0.1667, 0.6667, 0.4094], ["Ga", 0.3333, 1.0, 0.4094], ["Ga", 0.1667, 0.1667, 0.4094], ["Ga", 0.3333, 0.5, 0.4094], ["Ga", 0.5, 0.8333, 0.4094], ["Ga", 0.5, 0.3333, 0.4094], ["Ga", 0.6667, 0.6667, 0.4094], ["Ga", 0.8333, 1.0, 0.4094], ["Ga", 0.6667, 0.1667, 0.4094], ["Ga", 0.8333, 0.5, 0.4094], ["Ga", 0.0, 0.8333, 0.4094], ["Ga", 1.0, 0.3333, 0.4094], ["N", 0.0, 0.5, 0.3965], ["N", 0.1667, 0.8333, 0.3965], ["N", 0.0, 0.0, 0.3965], ["N", 0.1667, 0.3333, 0.3965], ["N", 0.3333, 0.6667, 0.3965], ["N", 0.3333, 0.1667, 0.3965], ["N", 0.5, 0.5, 0.3965], ["N", 0.6667, 0.8333, 0.3965], ["N", 0.5, 0.0, 0.3965], ["N", 0.6667, 0.3333, 0.3965], ["N", 0.8333, 0.6667, 0.3965], ["N", 0.8333, 0.1667, 0.3965], ["Ga", 0.0, 0.5, 0.3569], ["Ga", 0.1667, 0.8333, 0.3569], ["Ga", 0.0, 0.0, 0.3569], ["Ga", 0.1667, 0.3333, 0.3569], ["Ga", 0.3333, 0.6667, 0.3569], ["Ga", 0.3333, 0.1667, 0.3569], ["Ga", 0.5, 0.5, 0.3569], ["Ga", 0.6667, 0.8333, 0.3569], ["Ga", 0.5, 0.0, 0.3569], ["Ga", 0.6667, 0.3333, 0.3569], ["Ga", 0.8333, 0.6667, 0.3569], ["Ga", 0.8333, 0.1667, 0.3569], ["N", 0.1667, 0.6667, 0.344], ["N", 0.3333, 1.0, 0.344], ["N", 0.1667, 0.1667, 0.344], ["N", 0.3333, 0.5, 0.344], ["N", 0.5, 0.8333, 0.344], ["N", 0.5, 0.3333, 0.344], ["N", 0.6667, 0.6667, 0.344], ["N", 0.8333, 1.0, 0.344], ["N", 0.6667, 0.1667, 0.344], ["N", 0.8333, 0.5, 0.344], ["N", 0.0, 0.8333, 0.344], ["N", 1.0, 0.3333, 0.344], ["H", 0.3333, 1.0, 0.3234], ["H", 0.1667, 0.1667, 0.3234], ["H", 0.3333, 0.5, 0.3234], ["H", 0.5, 0.8333, 0.3234], ["H", 0.6667, 0.6667, 0.3234], ["H", 0.6667, 0.1667, 0.3234], ["H", 0.8333, 0.5, 0.3234], ["H", 0.0, 0.8333, 0.3234], ["H", 1.0, 0.3333, 0.3234], ["Ga", 0.0166, 0.4987, 0.0002], ["Ga", 0.1759, 0.8416, 0.9986], ["Ga", 0.0117, 0.0059, 0.0015], ["Ga", 0.169, 0.352, 0.0032], ["Ga", 0.3172, 0.65, 0.0009], ["Ga", 0.3394, 0.1703, 0.9995], ["Ga", 0.505, 0.4975, 0.0003], ["Ga", 0.6543, 0.8227, 0.0015], ["Ga", 0.501, 0.0016, 0.9992], ["Ga", 0.6736, 0.3343, 0.9996], ["Ga", 0.8389, 0.6798, 0.9972], ["Ga", 0.8309, 0.1521, 0.9977], ["N", 0.1665, 0.6731, 0.0136], ["N", 0.3375, 0.0057, 0.0135], ["N", 0.1747, 0.1803, 0.0121], ["N", 0.3442, 0.503, 0.0149], ["N", 0.4878, 0.8264, 0.012], ["N", 0.506, 0.333, 0.0135], ["N", 0.6677, 0.6631, 0.0133], ["N", 0.8317, 0.9893, 0.0132], ["N", 0.6722, 0.1654, 0.0119], ["N", 0.8449, 0.5078, 0.0094], ["N", 0.0089, 0.8373, 0.0127], ["N", 0.989, 0.3221, 0.0138], ["Ga", 0.1667, 0.6684, 0.0527], ["Ga", 0.3338, 0.0006, 0.0523], ["Ga", 0.1685, 0.1684, 0.0523], ["Ga", 0.3359, 0.5011, 0.0536], ["Ga", 0.498, 0.8328, 0.052], ["Ga", 0.5005, 0.333, 0.0524], ["Ga", 0.6672, 0.6659, 0.0524], ["Ga", 0.8333, 0.999, 0.0523], ["Ga", 0.6679, 0.1666, 0.0516], ["Ga", 0.8352, 0.502, 0.0509], ["Ga", 0.0012, 0.833, 0.052], ["Ga", 0.997, 0.331, 0.0529], ["N", 0.0, 0.5, 0.0654], ["N", 0.1667, 0.8333, 0.0654], ["N", 0.0, 0.0, 0.0654], ["N", 0.1667, 0.3333, 0.0654], ["N", 0.3333, 0.6667, 0.0654], ["N", 0.3333, 0.1667, 0.0654], ["N", 0.5, 0.5, 0.0654], ["N", 0.6667, 0.8333, 0.0654], ["N", 0.5, 0.0, 0.0654], ["N", 0.6667, 0.3333, 0.0654], ["N", 0.8333, 0.6667, 0.0654], ["N", 0.8333, 0.1667, 0.0654], ["Ga", 0.0, 0.5, 0.1049], ["Ga", 0.1667, 0.8333, 0.1049], ["Ga", 0.0, 0.0, 0.1049], ["Ga", 0.1667, 0.3333, 0.1049], ["Ga", 0.3333, 0.6667, 0.1049], ["Ga", 0.3333, 0.1667, 0.1049], ["Ga", 0.5, 0.5, 0.1049], ["Ga", 0.6667, 0.8333, 0.1049], ["Ga", 0.5, 0.0, 0.1049], ["Ga", 0.6667, 0.3333, 0.1049], ["Ga", 0.8333, 0.6667, 0.1049], ["Ga", 0.8333, 0.1667, 0.1049], ["N", 0.1667, 0.6667, 0.1179], ["N", 0.3333, 1.0, 0.1179], ["N", 0.1667, 0.1667, 0.1179], ["N", 0.3333, 0.5, 0.1179], ["N", 0.5, 0.8333, 0.1179], ["N", 0.5, 0.3333, 0.1179], ["N", 0.6667, 0.6667, 0.1179], ["N", 0.8333, 1.0, 0.1179], ["N", 0.6667, 0.1667, 0.1179], ["N", 0.8333, 0.5, 0.1179], ["N", 0.0, 0.8333, 0.1179], ["N", 1.0, 0.3333, 0.1179], ["Ga", 0.1667, 0.6667, 0.1574], ["Ga", 0.3333, 1.0, 0.1574], ["Ga", 0.1667, 0.1667, 0.1574], ["Ga", 0.3333, 0.5, 0.1574], ["Ga", 0.5, 0.8333, 0.1574], ["Ga", 0.5, 0.3333, 0.1574], ["Ga", 0.6667, 0.6667, 0.1574], ["Ga", 0.8333, 1.0, 0.1574], ["Ga", 0.6667, 0.1667, 0.1574], ["Ga", 0.8333, 0.5, 0.1574], ["Ga", 0.0, 0.8333, 0.1574], ["Ga", 1.0, 0.3333, 0.1574], ["N", 0.0, 0.5, 0.1703], ["N", 0.1667, 0.8333, 0.1703], ["N", 0.0, 0.0, 0.1703], ["N", 0.1667, 0.3333, 0.1703], ["N", 0.3333, 0.6667, 0.1703], ["N", 0.3333, 0.1667, 0.1703], ["N", 0.5, 0.5, 0.1703], ["N", 0.6667, 0.8333, 0.1703], ["N", 0.5, 0.0, 0.1703], ["N", 0.6667, 0.3333, 0.1703], ["N", 0.8333, 0.6667, 0.1703], ["N", 0.8333, 0.1667, 0.1703], ["Ga", 0.0, 0.5, 0.2099], ["Ga", 0.1667, 0.8333, 0.2099], ["Ga", 0.0, 0.0, 0.2099], ["Ga", 0.1667, 0.3333, 0.2099], ["Ga", 0.3333, 0.6667, 0.2099], ["Ga", 0.3333, 0.1667, 0.2099], ["Ga", 0.5, 0.5, 0.2099], ["Ga", 0.6667, 0.8333, 0.2099], ["Ga", 0.5, 0.0, 0.2099], ["Ga", 0.6667, 0.3333, 0.2099], ["Ga", 0.8333, 0.6667, 0.2099], ["Ga", 0.8333, 0.1667, 0.2099], ["N", 0.1667, 0.6667, 0.2228], ["N", 0.3333, 1.0, 0.2228], ["N", 0.1667, 0.1667, 0.2228], ["N", 0.3333, 0.5, 0.2228], ["N", 0.5, 0.8333, 0.2228], ["N", 0.5, 0.3333, 0.2228], ["N", 0.6667, 0.6667, 0.2228], ["N", 0.8333, 1.0, 0.2228], ["N", 0.6667, 0.1667, 0.2228], ["N", 0.8333, 0.5, 0.2228], ["N", 0.0, 0.8333, 0.2228], ["N", 1.0, 0.3333, 0.2228], ["H", 0.3333, 1.0, 0.2434], ["H", 0.1667, 0.1667, 0.2434], ["H", 0.3333, 0.5, 0.2434], ["H", 0.5, 0.8333, 0.2434], ["H", 0.6667, 0.6667, 0.2434], ["H", 0.6667, 0.1667, 0.2434], ["H", 0.8333, 0.5, 0.2434], ["H", 0.0, 0.8333, 0.2434], ["H", 1.0, 0.3333, 0.2434], ["Ba", 0.9783, 0.0611, 0.7606], ["O", 0.333, 0.6875, 0.603], ["O", 0.6666, 0.9951, 0.8821], ["O", 0.6136, 0.984, 0.648], ["O", 0.6, 0.3243, 0.8568], ["Ba", 0.7323, 0.9878, 0.6939], ["O", 0.3688, 0.3663, 0.9156], ["O", 0.33, 0.9646, 0.865], ["O", 0.502, 0.5084, 0.8712], ["Ta", 0.6532, 0.1603, 0.6288], ["O", 0.3515, 0.1703, 0.9616], ["O", 0.0391, 0.8828, 0.857], ["O", 0.8656, 0.429, 0.7958], ["O", 0.1212, 0.9174, 0.7449], ["Ta", 0.0266, 0.8497, 0.713], ["O", 0.6325, 0.4525, 0.9124], ["O", 0.79, 0.2571, 0.6545], ["O", 0.6904, 0.7152, 0.7509], ["O", 0.8068, 0.9109, 0.9154], ["O", 0.3289, 0.7865, 0.6468], ["O", 0.0917, 0.3155, 0.7875], ["O", 0.8206, 0.8074, 0.6526], ["O", 0.8186, 0.6917, 0.6038], ["Ta", 0.1625, 0.685, 0.6233], ["O", 0.3445, 0.4213, 0.8213], ["O", 0.8497, 0.1066, 0.9623], ["O", 0.0355, 0.4282, 0.8361], ["O", 0.321, 0.2421, 0.7776], ["Ta", 0.5298, 0.7197, 0.7532], ["Ba", 0.7822, 0.4292, 0.6889], ["Ta", 0.7052, 0.1933, 0.748], ["Ta", 0.8657, 0.0601, 0.8867], ["O", 0.1962, 0.9449, 0.9137], ["Ba", 0.4165, 0.1409, 0.8226], ["O", 0.4255, 0.9158, 0.9126], ["Ta", 0.9227, 0.8994, 0.8258], ["O", 0.6557, 0.348, 0.9632], ["O", 0.519, 0.4917, 0.6047], ["Ba", 0.0177, 0.3154, 0.6331], ["O", 0.0524, 0.6191, 0.653], ["Ba", 0.5403, 0.6565, 0.9174], ["O", 0.4895, 0.7588, 0.7196], ["Ba", 0.8479, 0.5266, 0.85], ["O", 0.562, 0.0557, 0.7282], ["O", 0.7969, 0.185, 0.6033], ["Ba", 0.1328, 0.2539, 0.9376], ["O", 0.8184, 0.1584, 0.7766], ["Ba", 0.3713, 0.1293, 0.7362], ["O", 0.9034, 0.0251, 0.8522], ["Ta", 0.3624, 0.0007, 0.9391], ["Ta", 0.4652, 0.9075, 0.8748], ["O", 0.7886, 0.9357, 0.8057], ["O", 0.3081, 0.1997, 0.8674], ["O", 0.0533, 0.5212, 0.6018], ["O", 0.069, 0.9964, 0.8036], ["Ba", 0.2484, 0.7002, 0.695], ["Ta", 0.6891, 0.6742, 0.631], ["O", 0.057, 0.1599, 0.669], ["Ta", 0.2862, 0.3807, 0.7874], ["O", 0.8317, 0.7534, 0.9639], ["O", 0.3501, 0.317, 0.6554], ["Ba", 0.2336, 0.4353, 0.8658], ["Ta", 0.4912, 0.3489, 0.8834], ["O", 0.6797, 0.3466, 0.7413], ["O", 0.3805, 0.5404, 0.7644], ["O", 0.168, 0.492, 0.9767], ["O", 0.3447, 0.1995, 0.604], ["O", 0.4834, 0.4758, 0.9632], ["O", 0.2253, 0.8639, 0.9628], ["Ta", 0.4843, 0.329, 0.6284], ["O", 0.957, 0.2446, 0.8947], ["O", 0.6319, 0.303, 0.6045], ["O", 0.5064, 0.0287, 0.9629], ["O", 0.0278, 0.0196, 0.9642], ["O", 0.9455, 0.6543, 0.7155], ["O", 0.1479, 0.8244, 0.6045], ["O", 0.7859, 0.1757, 0.8275], ["O", 0.6449, 0.4992, 0.6479], ["Ta", 0.9326, 0.3176, 0.8076], ["O", 0.5309, 0.6957, 0.6479], ["Ta", 0.6566, 0.0135, 0.8046], ["O", 0.6413, 0.8286, 0.9643], ["O", 0.5767, 0.1104, 0.785], ["Ta", 0.8331, 0.9228, 0.9529], ["O", 0.0581, 0.0743, 0.8957], ["O", 0.529, 0.9507, 0.8334], ["O", 0.9114, 0.9256, 0.7128], ["Ba", 0.0825, 0.9749, 0.64], ["Ta", 0.498, 0.8186, 0.6274], ["O", 0.5152, 0.9858, 0.6036], ["O", 0.6365, 0.8008, 0.6034], ["O", 0.1971, 0.4559, 0.68], ["Ta", 0.5127, 0.3421, 0.9423], ["O", 0.5192, 0.1981, 0.6481], ["O", 0.3943, 0.7203, 0.8748], ["O", 0.4596, 0.1838, 0.9163], ["O", 0.5557, 0.8583, 0.7774], ["O", 0.0497, 0.1628, 0.5945], ["Ba", 0.8305, 0.6016, 0.7673], ["O", 0.1636, 0.9188, 0.6864], ["Ta", 0.2209, 0.3035, 0.6829], ["Ta", 0.1775, 0.0113, 0.881], ["O", 0.8463, 0.7089, 0.8178], ["O", 0.2546, 0.2638, 0.7169], ["O", 0.8413, 0.2229, 0.7227]]}, "structure_after_r2scan": {"lattice_angstrom": [[9.567, 5.524, 0.0], [-9.567, 5.524, 0.0], [0.0, 0.0, 49.5]], "sites_fractional": [["Ga", 0.004, 0.5005, 0.5655], ["Ga", 0.1637, 0.8355, 0.5664], ["Ga", 0.0055, 0.0208, 0.5666], ["Ga", 0.1529, 0.3091, 0.5669], ["Ga", 0.3299, 0.6633, 0.5658], ["Ga", 0.3377, 0.1697, 0.5669], ["Ga", 0.4991, 0.4967, 0.5675], ["Ga", 0.6632, 0.828, 0.5665], ["Ga", 0.5005, 0.9963, 0.5669], ["Ga", 0.665, 0.3307, 0.5676], ["Ga", 0.831, 0.6699, 0.5673], ["Ga", 0.8282, 0.1658, 0.5677], ["N", 0.1669, 0.6708, 0.553], ["N", 0.3342, 0.9996, 0.5551], ["N", 0.1765, 0.1649, 0.5507], ["N", 0.3246, 0.4898, 0.5562], ["N", 0.4979, 0.8292, 0.5534], ["N", 0.5029, 0.3344, 0.5535], ["N", 0.6626, 0.6632, 0.5533], ["N", 0.8284, 0.9989, 0.5546], ["N", 0.6631, 0.1651, 0.5534], ["N", 0.8343, 0.5012, 0.5555], ["N", 0.9988, 0.8421, 0.5554], ["N", 0.9971, 0.3296, 0.5539], ["Ga", 0.167, 0.6677, 0.5139], ["Ga", 0.3338, 0.0005, 0.5149], ["Ga", 0.1683, 0.1666, 0.5129], ["Ga", 0.3321, 0.4978, 0.5153], ["Ga", 0.5001, 0.8333, 0.5143], ["Ga", 0.5004, 0.3334, 0.5145], ["Ga", 0.6659, 0.6661, 0.5144], ["Ga", 0.8323, 0.9999, 0.5147], ["Ga", 0.6662, 0.1667, 0.5145], ["Ga", 0.8327, 0.4998, 0.5151], ["Ga", 0.9998, 0.8351, 0.5151], ["Ga", 0.9995, 0.3324, 0.5144], ["N", 0.0, 0.5, 0.5014], ["N", 0.1667, 0.8333, 0.5014], ["N", 0.0, 0.0, 0.5014], ["N", 0.1667, 0.3333, 0.5014], ["N", 0.3333, 0.6667, 0.5014], ["N", 0.3333, 0.1667, 0.5014], ["N", 0.5, 0.5, 0.5014], ["N", 0.6667, 0.8333, 0.5014], ["N", 0.5, 0.0, 0.5014], ["N", 0.6667, 0.3333, 0.5014], ["N", 0.8333, 0.6667, 0.5014], ["N", 0.8333, 0.1667, 0.5014], ["Ga", 0.0, 0.5, 0.4619], ["Ga", 0.1667, 0.8333, 0.4619], ["Ga", 0.0, 0.0, 0.4619], ["Ga", 0.1667, 0.3333, 0.4619], ["Ga", 0.3333, 0.6667, 0.4619], ["Ga", 0.3333, 0.1667, 0.4619], ["Ga", 0.5, 0.5, 0.4619], ["Ga", 0.6667, 0.8333, 0.4619], ["Ga", 0.5, 0.0, 0.4619], ["Ga", 0.6667, 0.3333, 0.4619], ["Ga", 0.8333, 0.6667, 0.4619], ["Ga", 0.8333, 0.1667, 0.4619], ["N", 0.1667, 0.6667, 0.449], ["N", 0.3333, 1.0, 0.449], ["N", 0.1667, 0.1667, 0.449], ["N", 0.3333, 0.5, 0.449], ["N", 0.5, 0.8333, 0.449], ["N", 0.5, 0.3333, 0.449], ["N", 0.6667, 0.6667, 0.449], ["N", 0.8333, 1.0, 0.449], ["N", 0.6667, 0.1667, 0.449], ["N", 0.8333, 0.5, 0.449], ["N", 0.0, 0.8333, 0.449], ["N", 1.0, 0.3333, 0.449], ["Ga", 0.1667, 0.6667, 0.4094], ["Ga", 0.3333, 1.0, 0.4094], ["Ga", 0.1667, 0.1667, 0.4094], ["Ga", 0.3333, 0.5, 0.4094], ["Ga", 0.5, 0.8333, 0.4094], ["Ga", 0.5, 0.3333, 0.4094], ["Ga", 0.6667, 0.6667, 0.4094], ["Ga", 0.8333, 1.0, 0.4094], ["Ga", 0.6667, 0.1667, 0.4094], ["Ga", 0.8333, 0.5, 0.4094], ["Ga", 0.0, 0.8333, 0.4094], ["Ga", 1.0, 0.3333, 0.4094], ["N", 0.0, 0.5, 0.3965], ["N", 0.1667, 0.8333, 0.3965], ["N", 0.0, 0.0, 0.3965], ["N", 0.1667, 0.3333, 0.3965], ["N", 0.3333, 0.6667, 0.3965], ["N", 0.3333, 0.1667, 0.3965], ["N", 0.5, 0.5, 0.3965], ["N", 0.6667, 0.8333, 0.3965], ["N", 0.5, 0.0, 0.3965], ["N", 0.6667, 0.3333, 0.3965], ["N", 0.8333, 0.6667, 0.3965], ["N", 0.8333, 0.1667, 0.3965], ["Ga", 0.0, 0.5, 0.3569], ["Ga", 0.1667, 0.8333, 0.3569], ["Ga", 0.0, 0.0, 0.3569], ["Ga", 0.1667, 0.3333, 0.3569], ["Ga", 0.3333, 0.6667, 0.3569], ["Ga", 0.3333, 0.1667, 0.3569], ["Ga", 0.5, 0.5, 0.3569], ["Ga", 0.6667, 0.8333, 0.3569], ["Ga", 0.5, 0.0, 0.3569], ["Ga", 0.6667, 0.3333, 0.3569], ["Ga", 0.8333, 0.6667, 0.3569], ["Ga", 0.8333, 0.1667, 0.3569], ["N", 0.1667, 0.6667, 0.344], ["N", 0.3333, 1.0, 0.344], ["N", 0.1667, 0.1667, 0.344], ["N", 0.3333, 0.5, 0.344], ["N", 0.5, 0.8333, 0.344], ["N", 0.5, 0.3333, 0.344], ["N", 0.6667, 0.6667, 0.344], ["N", 0.8333, 1.0, 0.344], ["N", 0.6667, 0.1667, 0.344], ["N", 0.8333, 0.5, 0.344], ["N", 0.0, 0.8333, 0.344], ["N", 1.0, 0.3333, 0.344], ["H", 0.3333, 1.0, 0.3234], ["H", 0.1667, 0.1667, 0.3234], ["H", 0.3333, 0.5, 0.3234], ["H", 0.5, 0.8333, 0.3234], ["H", 0.6667, 0.6667, 0.3234], ["H", 0.6667, 0.1667, 0.3234], ["H", 0.8333, 0.5, 0.3234], ["H", 0.0, 0.8333, 0.3234], ["H", 1.0, 0.3333, 0.3234], ["Ga", 0.0149, 0.499, 0.0002], ["Ga", 0.1741, 0.8416, 0.9987], ["Ga", 0.0101, 0.0068, 0.0009], ["Ga", 0.1687, 0.3521, 0.003], ["Ga", 0.3171, 0.6511, 0.0009], ["Ga", 0.338, 0.1706, 0.9997], ["Ga", 0.5031, 0.4982, 0.0006], ["Ga", 0.6529, 0.8232, 0.002], ["Ga", 0.4986, 0.002, 0.9988], ["Ga", 0.6712, 0.3359, 0.999], ["Ga", 0.8375, 0.6816, 0.9973], ["Ga", 0.8288, 0.1529, 0.998], ["N", 0.1656, 0.6727, 0.0136], ["N", 0.3361, 0.0058, 0.0135], ["N", 0.1733, 0.1803, 0.0121], ["N", 0.3425, 0.5038, 0.0152], ["N", 0.4869, 0.8279, 0.0121], ["N", 0.5047, 0.3337, 0.0135], ["N", 0.6666, 0.6636, 0.0135], ["N", 0.8305, 0.9902, 0.0132], ["N", 0.67, 0.1667, 0.0116], ["N", 0.8435, 0.5087, 0.0091], ["N", 0.0077, 0.8388, 0.0126], ["N", 0.9886, 0.3228, 0.0138], ["Ga", 0.1666, 0.6684, 0.0527], ["Ga", 0.3337, 0.0006, 0.0523], ["Ga", 0.1683, 0.1685, 0.0522], ["Ga", 0.3356, 0.5011, 0.0537], ["Ga", 0.4975, 0.833, 0.0521], ["Ga", 0.5004, 0.333, 0.0524], ["Ga", 0.667, 0.6659, 0.0525], ["Ga", 0.8333, 0.9991, 0.0523], ["Ga", 0.6674, 0.1668, 0.0514], ["Ga", 0.8349, 0.502, 0.0508], ["Ga", 0.0011, 0.8334, 0.0519], ["Ga", 0.997, 0.3311, 0.0529], ["N", 0.0, 0.5, 0.0654], ["N", 0.1667, 0.8333, 0.0654], ["N", 0.0, 0.0, 0.0654], ["N", 0.1667, 0.3333, 0.0654], ["N", 0.3333, 0.6667, 0.0654], ["N", 0.3333, 0.1667, 0.0654], ["N", 0.5, 0.5, 0.0654], ["N", 0.6667, 0.8333, 0.0654], ["N", 0.5, 0.0, 0.0654], ["N", 0.6667, 0.3333, 0.0654], ["N", 0.8333, 0.6667, 0.0654], ["N", 0.8333, 0.1667, 0.0654], ["Ga", 0.0, 0.5, 0.1049], ["Ga", 0.1667, 0.8333, 0.1049], ["Ga", 0.0, 0.0, 0.1049], ["Ga", 0.1667, 0.3333, 0.1049], ["Ga", 0.3333, 0.6667, 0.1049], ["Ga", 0.3333, 0.1667, 0.1049], ["Ga", 0.5, 0.5, 0.1049], ["Ga", 0.6667, 0.8333, 0.1049], ["Ga", 0.5, 0.0, 0.1049], ["Ga", 0.6667, 0.3333, 0.1049], ["Ga", 0.8333, 0.6667, 0.1049], ["Ga", 0.8333, 0.1667, 0.1049], ["N", 0.1667, 0.6667, 0.1179], ["N", 0.3333, 1.0, 0.1179], ["N", 0.1667, 0.1667, 0.1179], ["N", 0.3333, 0.5, 0.1179], ["N", 0.5, 0.8333, 0.1179], ["N", 0.5, 0.3333, 0.1179], ["N", 0.6667, 0.6667, 0.1179], ["N", 0.8333, 1.0, 0.1179], ["N", 0.6667, 0.1667, 0.1179], ["N", 0.8333, 0.5, 0.1179], ["N", 0.0, 0.8333, 0.1179], ["N", 1.0, 0.3333, 0.1179], ["Ga", 0.1667, 0.6667, 0.1574], ["Ga", 0.3333, 1.0, 0.1574], ["Ga", 0.1667, 0.1667, 0.1574], ["Ga", 0.3333, 0.5, 0.1574], ["Ga", 0.5, 0.8333, 0.1574], ["Ga", 0.5, 0.3333, 0.1574], ["Ga", 0.6667, 0.6667, 0.1574], ["Ga", 0.8333, 1.0, 0.1574], ["Ga", 0.6667, 0.1667, 0.1574], ["Ga", 0.8333, 0.5, 0.1574], ["Ga", 0.0, 0.8333, 0.1574], ["Ga", 1.0, 0.3333, 0.1574], ["N", 0.0, 0.5, 0.1703], ["N", 0.1667, 0.8333, 0.1703], ["N", 0.0, 0.0, 0.1703], ["N", 0.1667, 0.3333, 0.1703], ["N", 0.3333, 0.6667, 0.1703], ["N", 0.3333, 0.1667, 0.1703], ["N", 0.5, 0.5, 0.1703], ["N", 0.6667, 0.8333, 0.1703], ["N", 0.5, 0.0, 0.1703], ["N", 0.6667, 0.3333, 0.1703], ["N", 0.8333, 0.6667, 0.1703], ["N", 0.8333, 0.1667, 0.1703], ["Ga", 0.0, 0.5, 0.2099], ["Ga", 0.1667, 0.8333, 0.2099], ["Ga", 0.0, 0.0, 0.2099], ["Ga", 0.1667, 0.3333, 0.2099], ["Ga", 0.3333, 0.6667, 0.2099], ["Ga", 0.3333, 0.1667, 0.2099], ["Ga", 0.5, 0.5, 0.2099], ["Ga", 0.6667, 0.8333, 0.2099], ["Ga", 0.5, 0.0, 0.2099], ["Ga", 0.6667, 0.3333, 0.2099], ["Ga", 0.8333, 0.6667, 0.2099], ["Ga", 0.8333, 0.1667, 0.2099], ["N", 0.1667, 0.6667, 0.2228], ["N", 0.3333, 1.0, 0.2228], ["N", 0.1667, 0.1667, 0.2228], ["N", 0.3333, 0.5, 0.2228], ["N", 0.5, 0.8333, 0.2228], ["N", 0.5, 0.3333, 0.2228], ["N", 0.6667, 0.6667, 0.2228], ["N", 0.8333, 1.0, 0.2228], ["N", 0.6667, 0.1667, 0.2228], ["N", 0.8333, 0.5, 0.2228], ["N", 0.0, 0.8333, 0.2228], ["N", 1.0, 0.3333, 0.2228], ["H", 0.3333, 1.0, 0.2434], ["H", 0.1667, 0.1667, 0.2434], ["H", 0.3333, 0.5, 0.2434], ["H", 0.5, 0.8333, 0.2434], ["H", 0.6667, 0.6667, 0.2434], ["H", 0.6667, 0.1667, 0.2434], ["H", 0.8333, 0.5, 0.2434], ["H", 0.0, 0.8333, 0.2434], ["H", 1.0, 0.3333, 0.2434], ["Ba", 0.9739, 0.0502, 0.7611], ["O", 0.3323, 0.6854, 0.6032], ["O", 0.6529, 0.0019, 0.8826], ["O", 0.6107, 0.9793, 0.6489], ["O", 0.5788, 0.3347, 0.8569], ["Ba", 0.7448, 0.0239, 0.695], ["O", 0.355, 0.3638, 0.9176], ["O", 0.3159, 0.9691, 0.8649], ["O", 0.4672, 0.5092, 0.8723], ["Ta", 0.6526, 0.1552, 0.6291], ["O", 0.3475, 0.1712, 0.962], ["O", 0.0143, 0.8714, 0.8586], ["O", 0.8507, 0.4047, 0.7797], ["O", 0.1172, 0.9184, 0.7427], ["Ta", 0.0197, 0.8553, 0.711], ["O", 0.6159, 0.4539, 0.9113], ["O", 0.788, 0.2473, 0.6555], ["O", 0.702, 0.7652, 0.7514], ["O", 0.7878, 0.909, 0.9154], ["O", 0.3263, 0.7799, 0.6473], ["O", 0.0921, 0.3189, 0.7853], ["O", 0.8226, 0.8018, 0.6525], ["O", 0.8181, 0.689, 0.6035], ["Ta", 0.162, 0.682, 0.6233], ["O", 0.3356, 0.4091, 0.8196], ["O", 0.8392, 0.1058, 0.9623], ["O", 0.0175, 0.4596, 0.8277], ["O", 0.3129, 0.2329, 0.7766], ["Ta", 0.5264, 0.7366, 0.7542], ["Ba", 0.7796, 0.4359, 0.6872], ["Ta", 0.7204, 0.2307, 0.7482], ["Ta", 0.8494, 0.0602, 0.8868], ["O", 0.1828, 0.9429, 0.9136], ["Ba", 0.3998, 0.1419, 0.8221], ["O", 0.4102, 0.9118, 0.9122], ["Ta", 0.8993, 0.8895, 0.8261], ["O", 0.6491, 0.3512, 0.9628], ["O", 0.5162, 0.4879, 0.6046], ["Ba", 0.019, 0.3173, 0.6337], ["O", 0.05, 0.6068, 0.6527], ["Ba", 0.5192, 0.6588, 0.9184], ["O", 0.4696, 0.7654, 0.7215], ["Ba", 0.8322, 0.5309, 0.8533], ["O", 0.5868, 0.0773, 0.7295], ["O", 0.7981, 0.1825, 0.6038], ["Ba", 0.1143, 0.2616, 0.9364], ["O", 0.8106, 0.1493, 0.7737], ["Ba", 0.3768, 0.1284, 0.7349], ["O", 0.8808, 0.0137, 0.853], ["Ta", 0.3529, 0.001, 0.9387], ["Ta", 0.4518, 0.914, 0.8739], ["O", 0.774, 0.9339, 0.806], ["O", 0.2858, 0.1975, 0.8685], ["O", 0.055, 0.5188, 0.6015], ["O", 0.0512, 0.9826, 0.8049], ["Ba", 0.2342, 0.691, 0.6955], ["Ta", 0.6894, 0.6727, 0.6308], ["O", 0.0574, 0.1623, 0.6691], ["Ta", 0.287, 0.3784, 0.785], ["O", 0.8297, 0.7574, 0.9641], ["O", 0.3517, 0.3104, 0.6554], ["Ba", 0.2171, 0.4571, 0.8593], ["Ta", 0.4652, 0.3515, 0.8834], ["O", 0.6522, 0.3548, 0.7396], ["O", 0.4033, 0.5457, 0.7652], ["O", 0.1673, 0.4911, 0.9763], ["O", 0.3428, 0.1952, 0.604], ["O", 0.4792, 0.479, 0.9637], ["O", 0.2153, 0.8642, 0.9626], ["Ta", 0.4847, 0.3261, 0.6281], ["O", 0.9459, 0.248, 0.8929], ["O", 0.633, 0.3007, 0.6047], ["O", 0.496, 0.0246, 0.9625], ["O", 0.0205, 0.0259, 0.9638], ["O", 0.9258, 0.6599, 0.7151], ["O", 0.1465, 0.8222, 0.6049], ["O", 0.7936, 0.193, 0.8243], ["O", 0.6434, 0.4965, 0.6475], ["Ta", 0.929, 0.3256, 0.8012], ["O", 0.5299, 0.69, 0.6478], ["Ta", 0.6481, 0.0242, 0.8037], ["O", 0.6353, 0.8269, 0.9649], ["O", 0.5772, 0.1296, 0.7858], ["Ta", 0.8254, 0.923, 0.9526], ["O", 0.0384, 0.0692, 0.897], ["O", 0.5269, 0.9707, 0.8338], ["O", 0.9146, 0.9423, 0.7116], ["Ba", 0.084, 0.9817, 0.6385], ["Ta", 0.4963, 0.8142, 0.6282], ["O", 0.5149, 0.9836, 0.6041], ["O", 0.6371, 0.8, 0.6038], ["O", 0.2024, 0.4561, 0.6796], ["Ta", 0.5035, 0.3434, 0.9421], ["O", 0.5222, 0.1974, 0.6483], ["O", 0.3772, 0.7264, 0.8723], ["O", 0.4479, 0.1829, 0.9164], ["O", 0.5289, 0.8605, 0.7799], ["O", 0.0519, 0.162, 0.5949], ["Ba", 0.8005, 0.601, 0.7648], ["O", 0.1561, 0.9138, 0.6842], ["Ta", 0.2238, 0.3029, 0.6828], ["Ta", 0.1558, 0.0064, 0.8814], ["O", 0.8207, 0.6976, 0.8187], ["O", 0.2534, 0.2629, 0.7171], ["O", 0.8542, 0.2813, 0.7216]]}, "definitions": "The barrier for holes is the channel's valence edge less the insulator's, and that for electrons is the insulator's conduction edge less the channel's. By our own rule, the glass's valence edge passes over one filled level for every 20 anions, which in oxides usually puts it 0.2 to 0.7 eV under the highest, and with nitrogen can put it further. Its conduction edge passes over up to as many empty levels that are spread over fewer than ten atoms.", "run_times": ["r²SCAN and HSE06 on the channel's crystal (4 atoms): 11 s on 16 vCPUs (Intel Xeon).", "melt, quench and vibrations of the glass with PET-MAD, 6 runs (96 atoms): 1,093 to 2,024 s each on 4 vCPUs (AMD EPYC, Intel Xeon).", "r²SCAN relaxation of the glass in the DFT code, 6 runs (96 atoms): 195 to 939 s each on 16 vCPUs (AMD EPYC, Intel Xeon).", "levels of the glass in the DFT code, once with HSE06 and twice with dielectric-dependent PBE0, 6 runs (96 atoms): 274 to 909 s each on 16 vCPUs (AMD EPYC, Intel Xeon).", "melt and quench of the insulator on the channel with PET-MAD, 10 runs (273 atoms): 999 to 2,348 s each on 16 vCPUs (AMD EPYC, Intel Xeon).", "r²SCAN relaxation of the stack in the DFT code, 10 runs (363 atoms): 420 to 956 s each on 16 vCPUs (AMD EPYC, Intel Xeon)."]}